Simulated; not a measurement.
{"formula": "CeMoBO6", "space_group": "P2_1/c", "property": "band gap and magnetic moments under pressure", "method": {"name": "r²SCAN+U (U = 1 eV on Ce and 2.7 eV on Mo), from cells of slightly less and more volume with the shape and atoms relaxed, at 0 K", "program": "dft", "known_error": "In our tests of r²SCAN on nine mostly stiff crystals without moments, the gap's dE/d ln V was on average 1.0 eV from the measured one and its dE/dP 7 meV per GPa, though a soft crystal's error per GPa can be many times that, and those tests say nothing of a magnet's slopes."}, "notes": ["The remaining notes are on the crystal's structure and ground state.", "In our tests on UO₂, CeO₂ and CeF₃, the gap in r²SCAN+U was about 1 to 3 eV too narrow (against the measured gaps in Chen and Kaltsoyannis, J. Phys. Chem. C 126, 11426, 2022; Lukens et al., Chemical Science, 2023; and Itoh et al., Journal of Luminescence, 2009).", "r²SCAN+U can choose the wrong magnetic order, or give one to a crystal that really has none."], "caution": "The crystal's structure or ground state is in some doubt; see the notes after the results.", "values": {"gap_slope_with_pressure_meV_per_GPa": -92.0, "gap_slope_with_log_volume_eV": 8.09, "least_direct_gap_slope_with_log_volume_eV": 8.04, "log_moment_slope_with_log_volume": 0.03, "hydrostatic_bulk_modulus_GPa": 87.9}, "structure": {"cell": {"a": 10.28, "b": 4.15, "c": 11.983, "beta": 116.47}, "sites": [["Ce", "4e", 0.1969, 0.2123, 0.032], ["Mo", "4e", 0.3544, 0.6944, 0.8185], ["B", "4e", 0.0027, 0.6649, 0.8085], ["O", "4e", 0.0028, 0.7299, 0.4135], ["O", "4e", 0.0308, 0.1603, 0.2999], ["O", "4e", 0.2579, 0.7174, 0.1515], ["O", "4e", 0.2638, 0.7214, 0.4119], ["O", "4e", 0.3374, 0.226, 0.3008], ["O", "4e", 0.4584, 0.2299, 0.1066]], "relaxed_in": "r²SCAN+U (U = 1 eV on Ce and 2.7 eV on Mo)", "starting_structure": "a measured one from the Crystallography Open Database"}, "ground_state": {"method": "r²SCAN+U", "program": "dft", "energy_above_hull_meV_per_atom": 5, "band_gap_eV": 1.49, "magnetic_order": "ferromagnetic", "kind_of_order_is_decided_in_this_method": false}, "notes_on_the_results": {"notes": ["With 2% less and more volume (steps of 0.02 in ln V), and the shape and atoms relaxed, in the same magnetic order, the pressure changes by +1.99 and −1.53 GPa, which is a bulk modulus of 87.9 GPa. Each 1% of volume changes a by 0.35%, b by 0.47% and c by 0.27%, and the angles too.", "The r²SCAN+U gap changes by −175 meV when squeezed and by +148 meV when stretched, so dE/d ln V is 8.09 eV and dE/dP is −92.0 meV per GPa.", "The least direct gap changes by −174 meV when squeezed and by +148 meV when stretched, so its dE/d ln V is 8.04 eV and its dE/dP is −91.4 meV per GPa.", "The integral of the spin density's size, which is 0.12 μB per atom, changes by −0.05% when squeezed and by +0.09% when stretched, so d ln m/d ln V is 0.03. The net moment doesn't change.", "The remaining notes are on the crystal's structure and ground state.", "The magnetic order is undecided, since the lowest states are too close to rank with confidence."]}, "run_times": {"this_property": ["r²SCAN+U relaxation in a fixed cell, 9 runs (36 atoms, 84 k-points, spin-polarised): from 5.8 min (4 steps) to 18 min (9 steps) on 16 vCPUs, summing to 1.9 h.", "r²SCAN+U single point with band energies, 3 runs (36 atoms, 84 k-points, spin-polarised): from 2.3 min to 3.4 min (both of those: bands at 37 k-points) on 16 vCPUs (AMD EPYC), summing to 8.5 min.", "Together these used 32 vCPU-hours."]}}